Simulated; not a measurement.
{"formula": "Ag2Zr(SeO3)2F2", "space_group": "Cmce", "property": "point defect", "of": {"defect": "Al on Zr's site"}, "method": {"name": "HSE06 supercell at one k-point, with the atoms held where r²SCAN left them after a search in PBEsol, and corrected for its size", "program": "VASP 6.6.1, with our DFT code for the band gap and the permittivities, and pydefect 0.10.1 for the correction", "known_error": "Only two deep acceptors' levels were checked, which were 0.06 and 0.13 eV deeper than measured; it binds localised holes less deeply than our study in r²SCAN, by up to 2 eV in the widest gaps."}, "notes": ["Charges from +1 to −1 were calculated, in a supercell of 104 atoms whose images lie 9.7 Å apart. There, at one mean-value k-point, away from Γ, VASP relaxed eight defect structures with PBEsol, and then, with r²SCAN, the best at each charge that the defect held. A relaxation stops, often at its first step in the second functional, once it is predicted to gain under 4 meV more in the first or 8 meV in the second, and that gain is counted. One that runs out of steps may have up to 50 meV left. The size correction (after Kumagai and Oba) uses a static permittivity of 8.8 to 10.7 by axis.", "Only the nearest neighbours are listed, so longer bonds may be left out.", "The remaining notes are on the crystal's structure and ground state.", "r²SCAN puts Cu's and Ag's filled d levels too high, so such a compound's gap is typically 0.8 to 1.5 eV too narrow, and can close."], "caution": "Some of these results are doubtful; see the notes after them.", "structure": {"cell": {"a": 7.404, "b": 31.432, "c": 6.29}, "sites": [["Ag", "8d", 0.2204, 0, 0], ["Ag", "8e", 0.25, 0.2328, 0.25], ["Zr", "8e", 0.25, 0.1193, 0.25], ["Se", "8f", 0, 0.0756, 0.6623], ["Se", "8f", 0, 0.182, 0.8721], ["O", "8f", 0, 0.0243, 0.7364], ["O", "8f", 0, 0.2353, 0.9161], ["O", "16g", 0.183, 0.0741, 0.491], ["O", "16g", 0.1823, 0.1685, 0.0259], ["F", "8f", 0, 0.0933, 0.1215], ["F", "8f", 0, 0.1453, 0.3869]], "relaxed_in": "r²SCAN", "starting_structure": "a measured one from the Crystallography Open Database"}, "values": {"host_band_gap_eV": 3.75, "stable_charges": [0, -1], "further_charges_may_be_stable": true, "transition_levels": [{"charges": "0/-1", "above_valence_band_eV": 0.65, "below_conduction_band_eV": 3.1}]}, "ground_state": {"method": "r²SCAN", "program": "our DFT code", "energy_above_hull_meV_per_atom": 0, "magnetic_order": "none"}, "notes_on_the_results": {"notes": ["VASP then ran HSE06 on two of the defect's structures and on the perfect cell, with the atoms held. Those are the states that were stable in r²SCAN or might become so, and the hybrid hasn't tested any other charge. The valence-band top is the perfect cell's highest level, moved by r²SCAN's step from its k-point to the true top, and the gap of 3.8 eV is HSE06's by our DFT code.", "As the Fermi level rises through the gap, the defect's charge goes from 0 to −1. (0/−1) lies 0.65 eV above the valence-band top and 3.10 eV below the conduction-band bottom. No positive state was found to be stable in the gap (but no starting structure put a second hole into the first one's distortion).", "Counting from the valence-band top, the study from r²SCAN's energies, in the same gap, has (0/−1) at 1.17 eV. That study's energy at a charge of 0 isn't plain r²SCAN's, whose self-interaction tends to spread a carrier. The trapped hole's energy is taken from its orbital, as calculated in the same structure without that carrier.", "At a charge of −1, it has 2 F at 1.89 to 1.93 Å and 4 O at 1.91 to 1.94 Å, where Zr had 4 O at 2.14 Å and 4 F at 2.19 Å (of which 2 F are now 2.79 Å away), and lies 0.5 Å off the site. At a charge of 0, with one unpaired electron and 49% of the atoms' spin on one Ag, it has 2 F at 1.89 Å and 4 O at 1.91 to 1.94 Å, where Zr had 4 O at 2.14 Å and 4 F at 2.19 Å (of which 2 F are now 2.84 to 2.89 Å away), and lies 0.6 Å off the site.", "With self-interaction taken out, the study in r²SCAN traps a hole 1.17 eV from the valence-band top, at a charge of 0. Methods can differ by half an eV or more on such a carrier, even on one structure.", "HSE06 often makes so wide a gap too narrow, by a few tenths of an eV or, in the widest, by over 2 eV, so levels may lie further from one edge or both than is given, and one just inside the true gap may be missed."]}, "run_times": {"this_property": ["Our DFT code, r²SCAN single point (52 atoms, 12 k-points): 22 s on 4 vCPUs (AMD EPYC).", "Our DFT code, HSE06 single point (52 atoms, 12 k-points): 2.9 min on 32 vCPUs (AMD EPYC).", "Our DFT code, r²SCAN single point with band energies (52 atoms, 32 k-points, bands at 4 k-points): 14 s on 16 vCPUs (AMD EPYC).", "Our DFT code, r²SCAN DFPT Γ-point phonons, permittivity and Born charges with their ground state (52 atoms, 32 k-points, further k-points of its own for the field's response): 7.3 min on 16 vCPUs (AMD EPYC).", "pydefect, finite-size charge corrections, 17 runs: 2 to 5 s each on 4 vCPUs, summing to 53 s.", "Its runs, timed or not, include those on the perfect crystal, and the semilocal search for the defect's structures."]}}